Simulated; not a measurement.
{"formula": "ZnAl2SiO6", "space_group": "C2/c", "property": "band gap under pressure", "method": {"name": "r²SCAN, from cells of slightly less and more volume with the shape and atoms relaxed, at 0 K", "program": "dft", "known_error": "In our tests of r²SCAN on nine mostly stiff crystals without moments, the gap's dE/d ln V was on average 1.0 eV from the measured one and its dE/dP 7 meV per GPa, though a soft crystal's error per GPa can be many times that."}, "notes": ["The remaining notes are on the crystal's structure and ground state.", "The gap in r²SCAN is typically 20 to 30% too narrow, by our tests."], "caution": "Some of these results are doubtful; see the notes after them.", "values": {"gap_slope_with_pressure_meV_per_GPa": -5.7, "gap_slope_with_log_volume_eV": 0.23, "least_direct_gap_slope_with_log_volume_eV": -0.56, "hydrostatic_bulk_modulus_GPa": 39.8}, "structure": {"cell": {"a": 10.868, "b": 11.058, "c": 5.59, "beta": 120.1}, "sites": [["Zn", "4e", 0, 0.1268, 0.25], ["Al", "8f", 0.2206, 0.0802, 0.1614], ["Si", "4e", 0, 0.7224, 0.25], ["O", "8f", 0.0774, 0.189, 0.0237], ["O", "8f", 0.1176, 0.3537, 0.7257], ["O", "8f", 0.1794, 0.0314, 0.4126]], "relaxed_in": "r²SCAN", "starting_structure": "a calculated one from the Alexandria database"}, "ground_state": {"method": "r²SCAN", "program": "dft", "energy_above_hull_meV_per_atom": 102, "band_gap_eV": 4.45, "magnetic_order": "none"}, "notes_on_the_results": {"notes": ["With 2% less and more volume (steps of 0.02 in ln V), and the shape and atoms relaxed, the pressure changes by +0.71 and −0.88 GPa, which is a bulk modulus of 39.8 GPa. Each 1% of volume changes a by −0.10%, b by 0.46% and c by 0.40%, and the angles too.", "The r²SCAN gap changes by −8 meV when squeezed and by +1 meV when stretched, so dE/d ln V is 0.23 eV and dE/dP is −5.7 meV per GPa. The two sides differ, so that slope is rough.", "The least direct gap changes by +10 meV when squeezed and by −12 meV when stretched, so its dE/d ln V is −0.56 eV and its dE/dP is 14.0 meV per GPa.", "A slope of under 1 eV in the volume is within the method's error, so even its sign is unsure."]}, "run_times": {"this_property": ["r²SCAN relaxation in a fixed cell, 7 runs (20 atoms, 144 k-points): from 15 s (3 steps) to 45 s (5 steps) on 16 vCPUs (AMD EPYC), summing to 3.1 min.", "r²SCAN single point with band energies, 3 runs (20 atoms, 36 k-points, bands at 62 k-points): 7 to 11 s each on 16 vCPUs (AMD EPYC), summing to 27 s.", "Together these used 57 vCPU-minutes."]}}